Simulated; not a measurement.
{"material": "amorphous B₄₂Si₂₉H₁₆N₁₃ at 2.162 g/cm³", "nominal_atomic_percent": {"B": 42.0, "H": 16.0, "N": 13.0, "Si": 29.0}, "how_its_cells_were_made": "Learned potentials (NEPs) cooled 6 melts of about 113 atoms (starting temperature 2700 to 3100 K) at 5.8 to 26 K/ps, at the stated density. Of several coolings of each, the amorphous one of lowest energy was annealed by the learned potential PET-MAD. The amorphous ones were 6 from NEP89. VASP, in r²SCAN+rVV10 without spin, then relaxed each glass's atoms at 0 K. Springs hindered gas molecules from forming while it was hot. The density is an input. So fast a quench leaves far more dangling bonds than a real film has, and the composition may really crystallise or unmix.", "cell": "Number 5 of 6. One cell's values scatter about the glass's.", "atoms_in_the_cell": {"B": 48, "H": 18, "N": 14, "Si": 33}, "structure": {"method": "A learned potential's quench, last relaxed in r²SCAN+rVV10 by our DFT code.", "cubic_cell_side_angstrom": 10.843, "positions_angstrom": {"B": [[2.78, 3.96, 1.59], [5.12, 10.62, 0.69], [10.55, 3.79, 0.4], [3.63, 0.36, 9.06], [5.47, 8.29, 9.83], [8.13, 6.79, 3.15], [3.68, 1.31, 5.5], [7.99, 3.39, 2.53], [6.69, 4.39, 1.78], [8.29, 2.16, 1.26], [10.32, 9.36, 4.19], [3.75, 0.36, 10.71], [3.59, 9.73, 8.16], [3.04, 4.69, 9.02], [2.93, 9.71, 9.92], [6.52, 6.22, 4.03], [0.23, 7.53, 1.9], [8.98, 5.26, 7.13], [0.05, 7.08, 0.28], [4.22, 4.87, 10.25], [4.99, 10.66, 8.09], [5.12, 8.94, 0.8], [3.62, 9.77, 0.84], [6.26, 9.74, 10.58], [9.66, 7.95, 3.28], [0.87, 4.37, 5.19], [0.06, 5.91, 4.98], [5.79, 5.21, 2.91], [4.86, 3.25, 4.08], [3.85, 8.26, 9.09], [9.13, 6.4, 5.88], [9.51, 6.35, 4.09], [5.36, 0.4, 9.83], [10.77, 9.03, 2.51], [2.88, 9.98, 4.78], [3.76, 8.28, 10.77], [1.08, 8.8, 7.16], [9.31, 3.69, 1.47], [5.1, 3.58, 8.44], [10.52, 5.47, 6.55], [8.0, 5.88, 4.72], [2.75, 5.73, 5.47], [2.25, 8.05, 6.08], [5.1, 8.94, 8.05], [9.07, 0.84, 0.48], [9.18, 2.81, 10.74], [6.3, 9.92, 8.93], [6.73, 2.65, 1.6]], "H": [[0.31, 3.36, 4.92], [1.15, 1.37, 10.67], [5.44, 8.32, 7.08], [4.48, 5.74, 0.17], [2.92, 9.79, 1.8], [2.9, 9.72, 7.22], [6.11, 7.28, 9.81], [9.25, 2.78, 5.34], [3.0, 1.29, 8.69], [5.94, 1.44, 9.88], [2.95, 4.4, 0.46], [5.23, 0.5, 7.14], [5.86, 6.81, 4.92], [5.72, 0.38, 1.5], [3.14, 7.37, 0.37], [3.19, 1.42, 0.22], [1.71, 9.67, 9.97], [3.36, 7.27, 8.68]], "N": [[6.18, 2.99, 7.68], [5.31, 3.98, 9.82], [3.94, 0.09, 4.83], [2.23, 4.36, 5.66], [1.66, 5.16, 8.93], [3.38, 6.01, 4.22], [0.61, 10.16, 7.41], [2.57, 1.61, 6.34], [3.74, 3.91, 7.96], [8.17, 3.49, 9.71], [4.52, 2.62, 5.49], [3.06, 8.56, 4.97], [0.72, 7.79, 8.16], [2.45, 6.67, 6.49]], "Si": [[8.8, 10.69, 3.94], [10.19, 10.41, 8.62], [7.1, 4.06, 4.25], [7.28, 0.45, 5.64], [7.87, 8.92, 2.65], [4.12, 7.53, 4.09], [0.83, 3.72, 2.12], [8.24, 5.63, 1.46], [6.28, 2.65, 5.97], [6.69, 3.69, 10.76], [8.99, 5.32, 9.09], [1.0, 0.78, 6.54], [10.2, 0.18, 1.99], [10.64, 1.43, 10.07], [3.9, 4.71, 3.09], [3.14, 3.23, 6.51], [1.0, 10.68, 4.45], [5.37, 1.82, 2.75], [5.56, 8.71, 2.74], [0.45, 5.87, 3.07], [5.54, 10.7, 4.09], [3.23, 2.02, 1.86], [7.74, 2.42, 8.26], [8.83, 7.22, 10.58], [10.34, 7.88, 5.48], [8.12, 9.67, 0.39], [9.3, 3.33, 6.72], [1.2, 6.2, 7.63], [0.15, 8.38, 9.68], [1.15, 1.46, 2.8], [7.9, 10.82, 7.99], [0.12, 2.38, 7.94], [0.35, 5.31, 10.16]]}}, "density": {"method": "It's an input.", "g_per_cm3": 2.16}, "pressure": {"method": "The static pressure at that density, in r²SCAN+rVV10 by our DFT code.", "known_error": "It was within 1.5 GPa of VASP's in 19 films. It depends on the quench, and isn't a prediction of a deposited film's stress.", "gpa": 0.8}, "thermal_conductivity": {"method": "Calculated by the harmonic theory of Allen and Feldman, in r²SCAN+rVV10 without spin, by our plane-wave PAW DFT code. That relaxed the cell's atoms again at its volume, to 0.003 eV/Å, and found its force constants by perturbation theory, at 500 eV and the k-point (¼, ¼, ¼). They were interpolated to 4×4×4 wavevectors. The long-ranged forces of the Born charges are left out in this cell, where the filled and empty levels at that k-point, which may be a defect's, lie within 0.5 eV, and the levels there are smeared by 0.05 eV. A mode's diffusivity sums its couplings to the others by the heat flux, and we gave that sum's delta function a Gaussian's standard deviation of 1.7 meV, which is four spacings of the lower half of the modes. The modes have Bose–Einstein statistics, and the structure is frozen at every temperature. Anharmonicity, the long free paths of sound waves, any electrons' heat and a film's interfaces are left out.", "known_error": "It failed its check, and can read far too low. For 17 films of silicon nitride, silicon and carbon at room temperature, it gave a median 0.7 of the measured value, and 0.4 to 1.0 for eight in ten. It told them apart no better than one constant does. Hydrogenated silicon came out at a third of the measured value, and a bulk diamond-like carbon at under a tenth. Three carbon films read 0.8 to 1.5 at room temperature, and 0.4 to 0.9 at 100 K.", "at_300_k_w_per_m_k": 0.712, "along_x_y_and_z_at_300_k_w_per_m_k": [0.682, 0.725, 0.73], "by_temperature_w_per_m_k": {"100 K": 0.35, "150 K": 0.5, "200 K": 0.599, "250 K": 0.666, "300 K": 0.712, "400 K": 0.769, "500 K": 0.8, "600 K": 0.819}}, "run_times": ["r²SCAN+rVV10 relaxation, perturbation theory and Allen–Feldman sums in our DFT code (113 atoms): 581 s on 16 vCPUs (AMD EPYC)."]}